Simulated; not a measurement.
{"formula": "AgFeS2", "space_group": "I-42d", "property": "Bader charges", "method": {"name": "r²SCAN, with Bader's analysis of the density", "program": "our DFT code", "known_error": "In our tests on over 100 crystals, our DFT code's and VASP's mean charges of an element differed by 0.01 e in the median, and by about 0.3 e at most, in perchlorates, where our DFT code's match a calculation with all the electrons."}, "notes": ["A Bader charge is not an oxidation state: in a salt it's usually smaller, and in an alloy it also counts how the atoms share the space.", "Our own script averages the atoms' charges, and gives any maximum of the density on a bond between two like atoms of a non-metal or metalloid to those atoms.", "The remaining notes are on the crystal's structure and ground state.", "r²SCAN's large moments can open a gap in a chalcogenide or pnictide of Fe, Co or Ni that is really a metal, as FeSe is, though a real gap may also be over twice as wide.", "r²SCAN can choose the wrong magnetic order, or give one to a crystal that really has none."], "structure": {"cell": {"a": 5.653, "c": 10.398}, "sites": [["Ag", "4a", 0, 0, 0], ["Fe", "4b", 0, 0, 0.5], ["S", "8d", 0.2947, 0.25, 0.125]], "relaxed_in": "r²SCAN", "starting_structure": "a measured one from the Crystallography Open Database"}, "values": {"mean_charges_e": {"Ag": 0.48, "Fe": 1.2, "S": -0.84}, "mean_basin_volumes_Å3": {"Ag": 21.0, "Fe": 11.9, "S": 25.1}}, "ground_state": {"method": "r²SCAN", "program": "our DFT code", "energy_above_hull_meV_per_atom": 0, "magnetic_order": "antiferromagnetic"}, "run_times": {"this_property": ["Our DFT code, r²SCAN single point with Bader charges (8 atoms, 245 k-points, spin-polarised): 47 s on 4 vCPUs (AMD EPYC)."]}}